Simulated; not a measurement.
{"formula": "Sr2Pd3Sb2As", "space_group": "Immm", "property": "optical response and colour of a metal", "method": {"name": "r²SCAN", "program": "dft", "known_error": "In our tests on 21 metals, its reflectance near 633 nm missed the measured one by 4 percentage points in the median, but by 19 to 28 in copper, TiN and AuAl₂, and in an earlier test by 38 in VN."}, "notes": ["The spectrum is that of independent particles, without local fields or spin–orbit coupling. The free electrons' damping isn't calculated, but taken as 0.1 eV. The transitions between bands are smeared by 0.1 eV, and their lifetimes, which would smooth peaks and dips, are left out.", "A reflectance is a flat surface's at normal incidence, and the colour is that of its mirror reflection in daylight. They and ε are means over polarisations. The film is free-standing and has that mean ε, and the sunlight is AM1.5G. The sphere is far smaller than the wavelength, and a value for a range is a mean over photon energy.", "The lowest plasmon is taken as the first energy at which ε₁ rises through zero with an ε₂ under 2, or under 5 if that zero is sharp. The strongest peak of energy loss can lie far higher. Over 8 eV ε₁ often grazes zero, so the plasmon can be many eV wide, and another zero could have counted. Its energy hasn't been tested against measurement."], "structure": {"cell": {"a": 4.528, "b": 4.508, "c": 37.097}, "sites": [["Sr", "4i", 0, 0, 0.1746], ["Sr", "4j", 0.5, 0, 0.0733], ["Pd", "2a", 0, 0, 0], ["Pd", "2c", 0.5, 0.5, 0], ["Pd", "4j", 0.5, 0, 0.2508], ["Pd", "4j", 0.5, 0, 0.3876], ["Sb", "4i", 0, 0, 0.2876], ["Sb", "4j", 0.5, 0, 0.4587], ["As", "4i", 0, 0, 0.3613]], "relaxed_in": "r²SCAN", "starting_structure": "a calculated one, made by putting other elements into a structure from the Materials Project or the Crystallography Open Database and relaxing it with the learned potential PET-OMat"}, "values": {"unscreened_plasma_energy_of_free_electrons_eV": 3.52, "least_unscreened_plasma_energy_over_polarisations_eV": 3.17, "polarisation_of_plasmon_and_onset": "along a", "lowest_plasmon_eV": 12.84, "interband_onset_eV": null, "reflectance_percent": {"450 nm": 40, "550 nm": 40, "633 nm": 41, "650 nm": 41}, "permittivity_at_633_nm": {"ε1": 1.5, "ε2": 11}, "interband_ε2": {"0.5 eV": 31, "0.75 eV": 21, "1 eV": 16, "1.25 eV": 14, "1.5 eV": 13, "2 eV": 11, "3 eV": 9.4, "5 eV": 5.9}, "colour_CIELAB": {"L*": 70, "a*": 1, "b*": 0, "C*": 1}, "sunlight_absorbed_by_an_opaque_piece_percent": 54, "daylight_through_a_10_nm_film_percent": 40, "width_of_hyperbolic_range_eV": 0.0, "absorption_of_a_small_sphere_in_water_um2_per_um3": {"400 to 700 nm": 18, "700 to 1350 nm": 9.5}, "mean_interband_ε2_from_800_to_2500_nm": 18}, "ground_state": {"method": "r²SCAN", "program": "dft", "energy_above_hull_meV_per_atom": 1, "magnetic_order": "none"}, "notes_on_the_results": {"notes": ["The free electrons' plasma energy is 3.52 eV (3.8 along a, 3.5 along b and 3.2 along c). The plasmon is given for light polarised along a, where the crystal conducts best. That polarisation's ε₁ first rises through zero at 1.10 eV, but with an ε₂ of 13 that is too damped to count as a plasmon. The lowest zero that is sharp, or has little loss, is the plasmon at 12.84 eV. By axis, the lowest plasmons are: none under 8 eV (a zero at 1.10 eV is too damped) along a, none under 8 eV (a zero at 1.27 eV is too damped) along b and 3.51 eV along c.", "For light polarised along a, the ε₂ of the transitions between bands is already over 1 at 0.3 eV, the lowest energy that is looked at, so no onset is given. A clear window, in which it stays under 1 just above the plasmon, is looked for only where the plasmon lies under 5 eV.", "At 633 nm, by axis, ε is 2.0 + 12i along a, 5.7 + 5.3i along b and −3.1 + 15i along c. Depending on the polarisation, it reflects 42% along a, 26% along b and 54% along c, a contrast of 28 points.", "Between 0.5 and 5 eV, a small sphere of it in water absorbs with its most prominent peak at 3.40 eV, where its cross-section for each volume is 41 μm² per μm³ and ε is −1.3 + 4.6i for the polarisation that absorbs most. By 5 eV that cross-section has risen further, to 54. The sphere's plasmon needs ε₁ near −3.5 and a small ε₂.", "From 1.10 eV to 3.51 eV, ε₁ is negative for one polarisation and positive for another, and that is the widest of several such stretches. But to count as hyperbolic it has to be larger in size than ε₂ in both, and no such range is 0.05 eV wide. Within that stretch it comes nearest at 2.72 eV, where ε is 3.5 + 9.5i along a, 7.6 + 7.1i along b and −4.2 + 9.2i along c."]}, "run_times": {"this_property": ["r²SCAN single point with independent-particle optics (16 atoms, 160 k-points, 80-point k-mesh for the optics, 277 bands, k·p interpolation between the k-points): 6.4 min on 4 vCPUs (AMD EPYC)."]}}